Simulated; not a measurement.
{"formula": "Ca3Ni2Si4", "space_group": "C2/m", "property": "optical response and colour of a metal", "method": {"name": "r²SCAN", "program": "dft", "known_error": "In our tests on 21 metals, its reflectance near 633 nm missed the measured one by 4 percentage points in the median, but by 19 to 28 in copper, TiN and AuAl₂, and in an earlier test by 38 in VN."}, "notes": ["The spectrum is that of independent particles, without local fields or spin–orbit coupling. The free electrons' damping isn't calculated, but taken as 0.1 eV. The transitions between bands are smeared by 0.1 eV, and their lifetimes, which would smooth peaks and dips, are left out.", "The lowest plasmon is taken as the first energy at which ε₁ rises through zero with an ε₂ under 2, or under 5 if that zero is sharp. The strongest peak of energy loss can lie far higher. Over 8 eV ε₁ often grazes zero, so the plasmon can be many eV wide, and another zero could have counted. Its energy hasn't been tested against measurement."], "structure": {"cell": {"a": 11.294, "b": 3.812, "c": 8.288, "beta": 96.18}, "sites": [["Ca", "2a", 0, 0, 0], ["Ca", "4i", 0.333, 0, 0.3371], ["Ni", "4i", 0.3902, 0, 0.7229], ["Si", "4i", 0.0557, 0, 0.3846], ["Si", "4i", 0.2831, 0, 0.9342]], "relaxed_in": "r²SCAN", "starting_structure": "a calculated one from the Alexandria database"}, "values": {"unscreened_plasma_energy_of_free_electrons_eV": 4.01, "least_unscreened_plasma_energy_over_polarisations_eV": 1.35, "polarisation_of_plasmon_and_onset": "in the direction in which the crystal conducts best", "lowest_plasmon_eV": 14.01, "interband_onset_eV": null, "reflectance_percent": {"450 nm": 38, "550 nm": 50, "633 nm": 51, "650 nm": 51}, "permittivity_at_633_nm": {"ε1": -0.84, "ε2": 11}, "dip_in_reflectance": {"wavelength_nm": 420, "reflectance_percent": 32}, "interband_ε2": {"0.5 eV": 33, "0.75 eV": 27, "1 eV": 15, "1.25 eV": 17, "1.5 eV": 12, "2 eV": 11, "3 eV": 8.5, "5 eV": 6.4}, "plasmonic_quality_−ε1/ε2_at_633_nm": 0.08, "colour_CIELAB": {"L*": 75, "a*": -1, "b*": 13, "C*": 13}, "sunlight_absorbed_by_an_opaque_piece_percent": 49, "daylight_through_a_10_nm_film_percent": 39, "width_of_hyperbolic_range_eV": 0.56, "absorption_of_a_small_sphere_in_water_um2_per_um3": {"400 to 700 nm": 21, "700 to 1350 nm": 5.7}, "mean_interband_ε2_from_800_to_2500_nm": 21}, "ground_state": {"method": "r²SCAN", "program": "dft", "energy_above_hull_meV_per_atom": 43, "magnetic_order": "none"}, "notes_on_the_results": {"notes": ["A reflectance is a flat surface's at normal incidence, and the colour is that of its mirror reflection in daylight. They and ε are means over polarisations. The film is free-standing, and the sunlight is AM1.5G. The sphere is far smaller than the wavelength, and a value for a range is a mean over photon energy. The dip is the lowest clear local minimum from 390 to 750 nm, and its place is only rough.", "The crystal is so anisotropic that the film is calculated from the whole tensor of ε, and not from its mean. The film's value is the daylight that passes through flat grains which are much wider than the wavelength, averaged over all their orientations, for unpolarised light that falls face on. A single crystal 10 nm thick would pass 32 to 46%, depending on its orientation. A film whose grains are far smaller than its thickness would pass 39%, by Bruggeman's effective medium. We haven't tested either model of the grains against a measured film, and grains of a size between them can give a value outside both.", "The free electrons' plasma energy is 4.01 eV (5.5 along b, 3.9 at 32° from c and 1.4 at 38° from a). The plasmon is given for light polarised in the direction in which the crystal conducts best. That polarisation's ε₁ first rises through zero at 2.49 eV, but with an ε₂ of 5.3 that is too damped to count as a plasmon. The lowest zero that is sharp, or has little loss, is the plasmon at 14.01 eV.", "Up to 8 eV, the mean ε₂ of the transitions between bands has local peaks of 41 at 0.6 eV and 11 at 3.3 eV. For light polarised in the direction in which the crystal conducts best, the ε₂ of the transitions between bands is already over 1 at 0.3 eV, the lowest energy that is looked at, so no onset is given. A clear window, in which it stays under 1 just above the plasmon, is looked for only where the plasmon lies under 5 eV.", "At 633 nm, by axis, ε is −8.8 + 10i along b, −4.4 + 17i at 31° from c and 11 + 6.4i at 37° from a. Depending on the polarisation, the reflectance runs from 33 to 65%, a contrast of 32 points.", "Between 0.5 and 5 eV, a small sphere of it in water absorbs with its most prominent peak at 2.76 eV, where its cross-section for each volume is 29 μm² per μm³ and ε is −0.81 + 5.2i for the polarisation that absorbs most. By 5 eV that cross-section has risen further, to 64. The sphere's plasmon needs ε₁ near −3.5 and a small ε₂.", "From 0.44 eV to 1.00 eV the crystal is hyperbolic: ε₁ is negative for one polarisation and positive for another, and in both larger in size than ε₂. The loss matters least at 0.49 eV, where ε is −94 + 58i along b and 5.8 + 3.4i at 36° from a. Its lower end is set by the positive ε₁, and just beyond it ε is 3.1 + 3.8i at 37° from a. Its upper end is set by the negative ε₁, and just beyond it ε is −21 + 22i along b."]}, "run_times": {"this_property": ["r²SCAN single point with independent-particle optics (9 atoms, 384 k-points, 120 bands, k·p interpolation between the k-points): 47 s on 16 vCPUs (AMD EPYC)."]}}